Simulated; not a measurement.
{"step": "Al(CH3CH(CH2)CH3)2Cl* → Al(CH3CH(CH2)CH3)Cl* + CH3CH(CH2)CH3*", "abbreviations": {"CH3CH(CH2)CH3": "isobutyl, C4H9"}, "face": "D0₂₃-ZrAl₃(110)", "about": "Part of a network of reactions for the thermal atomic layer deposition of ZrAl3 on itself. The slab was cut from the crystal at rev-vdW-DF2's lattice (a = 4.007, c = 17.296 Å), and is 8.6 Å thick, with its lowest 57% of atoms held and Al outermost. In rev-vdW-DF2 it had the lowest surface energy of 26 endings of 5 low-index faces that aren't polar, each in its smallest cell, at chemical potentials midway between those of the film's equilibria with its two neighbouring solids. In rev-vdW-DF2's tests of this slab with Cl, CO and an adatom, a finer k-mesh than the energies' moved an energy of adsorption by up to 0.03 eV (1.9%), a wider cell (where the site was the same) by 0.01 eV (0.7%), and more held layers by 0.05 eV (3.6%), where the percentages are of those energies' mean size. The film is taken to be this form of the crystal, though it may grow in another, or be amorphous.", "method": "Plane-wave PAW DFT in our DFT code. rev-vdW-DF2 made the structures and vibrations, from starts that learned potentials proposed, and r²SCAN+rVV10, optB88-vdW and RPBE are single points on those structures. optB88-vdW is close kin to rev-vdW-DF2, so their agreement shows little, and RPBE has no dispersion, so it binds large fragments too weakly. A star marks what is adsorbed. Each fragment is alone in its cell on a clean face, where a film that grows is crowded and rough. Energies are electronic, with no zero-point energy unless they say so. The slab is Al110Zr30, with its lowest 80 atoms held, in a cell of 2.45 nm² by 27.5 Å, with a dipole correction. Its k-mesh is 2×2 shifted for structures and 2×2 shifted for energies, which are extrapolated from a Gaussian smearing of 0.2 eV. Each energy had a search for lower electronic states. rev-vdW-DF2's also tested for a magnet, and the other methods have spin only where it found one. Wavenumbers are with the slab held still, so by the reduced mass the stretch of a bond to one of its atoms is too low, by up to about half where that atom is much the lighter. Reactants and products are each at their lowest found, and apart, from runs that aren't among those timed here. Free molecules and solids were relaxed in rev-vdW-DF2 too, in cells and meshes of their own, and each method has one cutoff for them and the slab. Atoms count as bonded within 1.22 times the sum of their covalent radii plus 0.1 Å, and hollows of different stacking aren't told apart.", "search": "The learned potential PET-MAD began 18 scans and 40 guesses with the bonds half made, and refined the lowest, which it also tried at 24 other places. Another learned potential climbed from 32 copies of the lowest tops. DFT tried 4 of the lowest paths, and a lower one may exist. Moves between sites and conformers are taken to be faster than the step. One calculator jumped between all these structures, which is the likely cause of any warning on its trajectory's energy.", "known_errors": ["Against 15 barriers of small molecules on Ru, Rh, Ir and NiAl, derived from measurements (three are those of functionals that match molecular beams, one of them RPBE), the mean absolute error was 0.41 eV (46% of the mean size) in rev-vdW-DF2, 0.50 (55%) in r²SCAN+rVV10, 0.35 (39%) in optB88-vdW and 0.16 (18%) in RPBE. On average rev-vdW-DF2 put the 7 from the gas 0.56 eV (77%) too low, the 5 splittings on the surface 0.29 eV (31%) too low and the 3 recombinations 0.28 eV (22%) too high. In rev-vdW-DF2, 29 differences between them of over 0.2 eV (0.87 on average) were 58% off, and 86% had the right sign. So rev-vdW-DF2 missed our pass mark (0.2 eV and 25%, with differences under 50% off and 85% right in sign). RPBE met it. Trends between faces are barely tested. No measured case had a halogen, a precursor or a large ligand, or was on Mo or a silicide.", "In all 26 whole reactions that were checked against tabulated enthalpies (of metal halides, carbonyls and RuO₄), all four methods put the way from the gaseous precursor to the film too far uphill, by a mean 1.6 to 1.9 eV a molecule (47% to 57% of the mean size). Their spread doesn't show this error, and how it's shared among the steps is unknown.", "A random 162 steps were searched again on PET-MAD alone, about three times as hard and from another seed. In rev-vdW-DF2 its top was over 0.1 eV lower (about 14% of a typical barrier) in 24, and that much higher in 11. Only 10 of the lower ones were converged saddles that lead to the products, and those were at most 0.5 eV lower.", "As a test of the program alone, VASP made r²SCAN+rVV10 single points on the same structures for 1099 steps of smaller fragments without spin. Its barriers differed from our DFT code's by a mean 0.004 eV (0.6% of their mean size), and by at most 0.03."], "outcome": "On the lowest proposed path DFT found no saddle, and its start relaxed straight to the products. The top is no stationary point: DFT relaxed it with its reacting coordinates held where PET-MAD's path was highest, and with springs on any other bond within the adsorbate that was about to part.", "top_above_the_reactants_eV": {"rev-vdW-DF2": -0.06, "r²SCAN+rVV10": -0.05, "optB88-vdW": -0.06, "RPBE": -0.06, "range": "0.01 eV, of values near zero (0.01 eV without RPBE)"}, "top_above_the_free_molecule_eV": {"rev-vdW-DF2": -1.71, "r²SCAN+rVV10": -1.82, "optB88-vdW": -1.74, "RPBE": -0.22, "range": "1.60 eV, 117% of their mean size (0.11 eV without RPBE)", "signs": "agree"}, "reaction_energy_eV": {"rev-vdW-DF2": -0.24, "r²SCAN+rVV10": -0.15, "optB88-vdW": -0.23, "RPBE": -0.52, "range": "0.37 eV, 130% of their mean size (0.09 eV without RPBE)", "signs": "agree"}, "rates": {"about": "By transition-state theory, at kT/h over the highest in free energy of the top and the two sides, with no tunnelling, diffusion or count of equivalent paths. Where two fragments meet, a constant is per site, and is to be multiplied by both coverages. The adsorbate's atoms vibrate harmonically on a rigid slab, with imaginary modes and those under 50 cm⁻¹ raised to that, which understates the entropy of what is loosely bound.", "°C": [200, 300, 400], "forward": {"rev-vdW-DF2_zero_point_change_to_the_top_eV": -0.02, "rev-vdW-DF2_prefactor_over_the_top_at_300_°C_per_s": "2.4e+12", "log10_rate_constant_per_s": {"rev-vdW-DF2": [13.0, 13.1, 13.0], "r²SCAN+rVV10": [13.0, 13.0, 12.9], "optB88-vdW": [13.0, 13.1, 13.0], "RPBE": [13.0, 13.0, 13.0], "range": [0.0, 0.1, 0.1], "range_without_RPBE": [0.0, 0.1, 0.1]}}, "backward": {"rev-vdW-DF2_zero_point_change_to_the_top_eV": 0.03, "rev-vdW-DF2_prefactor_over_the_top_at_300_°C_per_s": "2.4e+11", "log10_rate_constant_per_s": {"rev-vdW-DF2": [9.1, 9.6, 9.9], "r²SCAN+rVV10": [9.9, 10.3, 10.4], "optB88-vdW": [9.1, 9.7, 9.9], "RPBE": [6.0, 7.0, 7.7], "range": [3.9, 3.3, 2.7], "range_without_RPBE": [0.8, 0.7, 0.5]}}, "from_the_gas": {"about": "Of an ideal gas that is trapped at every collision, and then either leaves or takes this step, on 15 sites a nm².", "collisions_per_site_and_s_at_10_Pa": [6100.0, 5500.0, 5100.0], "log10_chance_per_collision": {"rev-vdW-DF2": [0.0, 0.0, 0.0], "r²SCAN+rVV10": [0.0, 0.0, 0.0], "optB88-vdW": [0.0, 0.0, 0.0], "RPBE": [-4.8, -5.0, -5.1], "range": [4.8, 5.0, 5.1], "range_without_RPBE": [0.0, 0.0, 0.0]}}}, "in_rev-vdW-DF2": {"apart": {"Al(CH3CH(CH2)CH3)2Cl*": "Al to 3 Al and 1 Zr; C to 1 Al; Cl to 1 Al", "Al(CH3CH(CH2)CH3)Cl*": "Al to 4 Al and 1 Zr; Cl to 1 Al", "CH3CH(CH2)CH3*": "C to 1 Al"}, "along_the_path": {"top": {"eV_against_the_top_on_the_structures_mesh": 0.0, "parting_Al1–C2_Å": 2.32, "bonded": "Al to 3 Al and 1 Zr; C to 1 Al; Cl to 1 Al"}, "after": {"eV_against_the_top_on_the_structures_mesh": -0.16, "parting_Al1–C2_Å": 3.21, "bonded": "Al to 4 Al and 1 Zr; C to 1 Al; Cl to 1 Al"}}, "at_the_top": {"bonds_to_the_slab_Å": {"Al1–Al(s)": [2.66, 3.01, 3.15], "Al1–Zr(s)": [2.96], "C2–Al(s)": [2.16], "Cl28–Al(s)": [2.41]}, "own_bonds_Å": {"Al1–C2": 2.32, "C2–C5": 1.55, "C5–C7": 1.53, "C5–C11": 1.53, "Al1–C15": 2.0, "C15–C18": 1.53, "C18–C20": 1.53, "C18–C24": 1.53, "Al1–Cl28": 2.36}, "bader_charge_e": -1.11, "bader_charges_e": {"Al1": 1.36, "C2": -0.85, "C5": 0.07, "C7": 0.01, "C11": 0.02, "C15": -0.65, "C18": 0.07, "C20": 0.02, "C24": 0.01, "Cl28": -0.88}, "work_function_eV": {"clean": 4.21, "with_it": 4.13}, "d_band_centre_of_the_bonded_atoms_when_clean_eV": 1.24, "largest_move_of_a_slab_atom_Å": 0.17, "wavenumbers_cm-1": "6 41 49 59 66 76 80 95 111 122 142 161 181 188 208 240 244 246 270 297 312 339 354 380 393 417 450 521 603 632 803 807 888 894 931 932 936 938 1001 1004 1046 1062 1135 1143 1155 1157 1167 1185 1287 1291 1300 1304 1346 1346 1363 1366 1381 1383 1418 1426 1432 1433 1442 1447 1448 1454 2809 2859 2866 2871 2895 2900 2908 2918 2921 2929 2959 2965 2983 2988 2990 2992 2997 3017", "structure_Å": "Al1 0.00 0.00 1.48; C2 -0.16 2.15 2.32; H3 0.51 3.03 2.25; H4 0.45 1.54 3.02; C5 -1.47 2.57 3.04; H6 -2.34 2.23 2.44; C7 -1.56 4.10 3.18; H8 -2.53 4.41 3.60; H9 -1.43 4.62 2.21; H10 -0.76 4.46 3.84; C11 -1.59 1.93 4.42; H12 -1.55 0.83 4.36; H13 -2.54 2.20 4.91; H14 -0.77 2.26 5.07; C15 1.23 -0.72 2.88; H16 0.75 -0.58 3.87; H17 2.10 -0.03 2.89; C18 1.76 -2.16 2.77; H19 2.08 -2.32 1.72; C20 2.99 -2.39 3.65; H21 3.80 -1.70 3.38; H22 3.38 -3.42 3.53; H23 2.75 -2.24 4.71; C24 0.66 -3.18 3.10; H25 0.32 -3.05 4.14; H26 -0.22 -3.07 2.45; H27 1.03 -4.21 2.98; Cl28 -2.12 -0.79 2.16; Zr(s) 0.10 -0.18 -1.47; Al(s) -0.05 2.31 0.17; Al(s) 2.44 0.87 -0.05; Al(s) -2.32 -1.32 -0.18"}}, "notes": ["Whatever has over nine atoms other than H is in a wider cell than the rest. Each energy is taken against its own cell's clean slab.", "No barrier was sought between the gas and its adsorbed state.", "In rev-vdW-DF2, r²SCAN+rVV10, optB88-vdW, RPBE the top lies below the reactants or the products, so the barrier is only the rise to the higher of those."], "run_times": ["a search for a fragment's poses with the learned potential PET-MAD (168 atoms): 1,544 s on 16 vCPUs (Intel Xeon).", "a search for a step's saddles with the learned potential PET-MAD (168 atoms): 1,746 s on 16 vCPUs (AMD EPYC).", "rev-vdW-DF2 search for a saddle and its ends in our DFT code, with the learned potential PET-MAD choosing the steps, 2 runs (168 atoms): 234 to 4,213 s each on 16 vCPUs (AMD EPYC, Intel Xeon).", "rev-vdW-DF2 relaxation of a slab in our DFT code (140 atoms): 65 s on 16 vCPUs (AMD EPYC).", "rev-vdW-DF2 single point on a slab in our DFT code, with a search for lower electronic states, 3 runs (140 to 168 atoms): 54 to 376 s each on 16 vCPUs (AMD EPYC).", "r²SCAN+rVV10 single point on a slab in our DFT code, with a search for lower electronic states, 2 runs (140 to 168 atoms): 318 to 413 s each on 16 vCPUs (Intel Xeon).", "optB88-vdW single point on a slab in our DFT code, with a search for lower electronic states, 2 runs (140 to 168 atoms): 87 to 138 s each on 16 vCPUs (Intel Xeon).", "RPBE single point on a slab in our DFT code, with a search for lower electronic states, 2 runs (140 to 168 atoms): 33 to 82 s each on 16 vCPUs (AMD EPYC, Intel Xeon).", "searches for saddles and their ends with a learned potential, and not DFT (168 atoms): 28 s on one shared H100.", "rev-vdW-DF2 force constants of an adsorbate by finite differences in our DFT code, 5 runs (168 atoms): 1,278 to 3,002 s each on 16 vCPUs (AMD EPYC, Intel Xeon)."]}